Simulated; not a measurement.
{"formula": "Sr4BiPO", "space_group": "I4mm", "property": "piezoelectric response", "method": {"name": "r²SCAN+rVV10, from the Berry phases and stresses of strained cells, the Born charges and the vibrations at Γ, at 0 K, with the response to a field in r²SCAN", "program": "dft", "known_error": "In our tests of r²SCAN on three crystals like wurtzite, d₃₃ was 2 to 20% from the measured one, and a soft crystal's coefficients, or those whose electrons' and atoms' parts largely cancel, can be much further off."}, "notes": ["The coefficients are the independent ones of one domain, in Voigt's notation, with x along a and y in the plane of a and b. e is for a held strain, and d for a free crystal. Both change sign in the inverted crystal.", "The values leave out spin–orbit coupling.", "The remaining notes are on the crystal's structure and ground state.", "Without spin–orbit coupling, the gap in r²SCAN+rVV10 of a compound of Pb, Bi or Po can be far wider than the real one, as it is in PbTe and Bi₂Te₃.", "With spin–orbit coupling a gap in r²SCAN+rVV10 is usually too narrow, so it needn't be nearer the real one than the gap without."], "structure": {"cell": {"a": 4.863, "c": 17.161}, "sites": [["Sr", "2a", 0, 0, 0], ["Sr", "2a", 0, 0, 0.3554], ["Sr", "4b", 0, 0.5, 0.1578], ["Bi", "2a", 0, 0, 0.8043], ["P", "2a", 0, 0, 0.5336], ["O", "2a", 0, 0, 0.142]], "relaxed_in": "r²SCAN+rVV10", "starting_structure": "a calculated one from the Alexandria database"}, "values": {"largest_longitudinal_e_C_per_m2": 0.49, "largest_longitudinal_d_pC_per_N": 7.4, "largest_shear_d_pC_per_N": 8.0, "size_of_hydrostatic_d_pC_per_N": 3.2, "largest_longitudinal_g_mV_m_per_N": 59.4, "largest_thickness_coupling_k2_percent": 2.5, "largest_shear_thickness_coupling_k2_percent": 1.3, "largest_clamped_film_e31f_C_per_m2": 0.25, "largest_harvesting_figure_GPa": 0.41, "e_C_per_m2": {"e15": -0.09, "e31": -0.08, "e33": 0.49}, "d_pC_per_N": {"d15": -3.2, "d31": -2.1, "d33": 7.4}, "elastic_constants_GPa": {"C11": 93.4, "C12": 27.4, "C13": 23.5, "C33": 79.9, "C44": 27.7, "C66": 34.1}}, "ground_state": {"method": "r²SCAN+rVV10", "program": "dft", "energy_above_hull_meV_per_atom": 3, "magnetic_order": "none"}, "notes_on_the_results": {"notes": ["The longitudinal e is largest in size along c, at +0.49 C/m². Of that, −0.15 comes from the electrons with the atoms held, and +0.64 from the atoms' shifts, to which the vibration at 98 cm⁻¹ (61% Sr and 37% Bi, by kinetic energy) gives +0.34.", "A plate's most nearly longitudinal thickness vibration has a coupling k² of up to 2.5%, with the plate's normal along c. Along it, the static permittivity with the cell held is 13.7, and the stiffness against stretching is 80 GPa. A shear thickness vibration's k² is up to 1.3%, with the normal along (x, y, z) = (0.51, 0.00, 0.86). Its motion is along (x, y, z) = (0.85, 0.00, −0.53), with an e of 0.24 C/m² in size and a stiffness at zero field of 30.7 GPa. The static permittivity along that normal is 16.4.", "In a film that its substrate holds in the plane, the transverse coefficient e₃₁,f, which is the charge on its faces for a stretch in the plane, is up to 0.25 C/m² in size, with the film's normal along any direction 59° from c. With that normal, e₃₁,f is +0.25 C/m² for a stretch along (x, y, z) = (−0.52, 0.00, 0.86) if the normal lies between x and z, against −0.03 for one across that. Of the +0.25, −0.13 comes from the electrons with the atoms held, and +0.38 from the atoms' shifts, to which the vibration at 137 cm⁻¹ (70% P and 29% Sr, by kinetic energy) gives +0.35. The harvesting figure e₃₁,f²/ε is up to 0.41 GPa, with the normal along c, where e₃₁,f is 0.22 C/m² in size and the film's relative permittivity is 14.0.", "In size, the largest longitudinal d is 7.4 pC/N, along c. The largest voltage coefficient g of a plate with electrodes on its faces, which is d over the free crystal's permittivity, both along its normal, is 59.4 mV m/N, along c. The largest shear coefficient of any cut is 8.0 pC/N in size, with the field along any direction 33° from c, and the shear in a plane that contains the field. The hydrostatic coefficient, which is the polarisation that an equal pressure on all sides gives, is 3.2 pC/N in size. For a field along the polar axis, in whichever sense gives the larger result, the least of the three principal strain coefficients is −2.1 pC/N."]}, "run_times": {"this_property": ["r²SCAN+rVV10 finite-difference Γ-point phonons with their ground state (7 atoms, 147 k-points): 52 s on 16 vCPUs (AMD EPYC).", "r²SCAN DFPT permittivity and Born charges with their ground state (7 atoms, 147 k-points, 1,176-point k-mesh for the density and further k-points of its own for the field's response): 52 s on 16 vCPUs (AMD EPYC).", "r²SCAN+rVV10 single point with Berry-phase polarisation, 3 runs (7 atoms, 7×7×7 k-mesh): 22 to 28 s each on 4 vCPUs (AMD EPYC), summing to 78 s.", "r²SCAN+rVV10 single point with Berry-phase polarisation, 2 runs (7 atoms, 7×7×7 k-mesh): 12 to 14 s each on 16 vCPUs (AMD EPYC).", "Together these used 40 vCPU-minutes."]}}